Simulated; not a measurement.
{"formula": "MnGeP2", "space_group": "I-42d", "property": "relaxed structure and ground state", "method": {"name": "r²SCAN+rVV10", "program": "dft", "in_general": "The crystal is relaxed with density functional theory in a plane-wave PAW code, using r²SCAN+rVV10, with spin. That is r²SCAN, a meta-GGA functional, with the nonlocal rVV10 term for dispersion forces. DFT starts from a learned potential's guess (PET-MAD or PET-OMat) where that lies near the starting structure, and from the starting structure too where the guess goes far. A few collinear magnetic orders are tried wherever a moment survives, and the relaxation keeps the starting symmetry unless such an order lowers it. All this is at 0 K, for perfectly ordered crystals, without zero-point energy, spin–orbit coupling or a Hubbard U."}, "structure": {"cell": {"a": 5.56, "c": 10.536}, "sites": [["Mn", "4a", 0, 0, 0], ["Ge", "4b", 0, 0, 0.5], ["P", "8d", 0.2623, 0.25, 0.125]], "relaxed_in": "r²SCAN+rVV10", "starting_structure": "a calculated one from the Alexandria database", "before_relaxation": {"space_group": "I-42d", "cell": {"a": 5.5, "c": 10.689}, "sites": [["Mn", "4a", 0, 0, 0], ["Ge", "4b", 0, 0, 0.5], ["P", "8d", 0.2387, 0.25, 0.125]]}}, "values": {"volume_Å3_per_atom": 20.36, "density_g_per_cm3": 3.86, "formation_energy_eV_per_atom": -0.261, "cohesive_energy_eV_per_atom": 3.91, "band_gap_eV": 1.08, "least_direct_gap_eV": 1.36, "magnetic_order": "antiferromagnetic", "net_spin_moment_μB_per_formula_unit": 0.0, "largest_atomic_spin_moment_μB": 3.88}, "notes_on_the_results": {"notes": ["Relaxed MnGeP₂: space group I-42d, 8 atoms in the primitive cell, 20.36 Å³ per atom, 3.86 g/cm³", "Neighbours: Mn has 4 P at 2.41 Å [MnP₄ tetrahedron, angles 107 to 114°]. Ge has 4 P at 2.33 Å [GeP₄ tetrahedron]. P has 2 Ge at 2.33 Å and 2 Mn at 2.41 Å. The shortest Mn–Mn distance is 3.83 Å, Mn–Ge 3.83 Å and Ge–Ge 3.83 Å.", "Formation energy: −0.261 eV per atom, from antiferromagnetic δ-Mn (space group Im-3m, lower in r²SCAN+rVV10 than its usual form), Ge (space group Fd-3m) and black P (space group Cmce; measured enthalpies usually start from red P or else from white P, which lies higher).", "Magnetism: antiferromagnetic, with no net moment. Spins are opposed in all of the Mn–Mn pairs at 3.83 Å. The spins form alternating (001) layers, 2.6 Å apart. The moments within atomic spheres, whose radii are about 0.4 of each atom's shortest bond and so grow with it, are Mn ±3.88 μB.", "This is the lowest state found from six collinear starts. On the structure relaxed from parallel spins, rougher runs with fewer k-points give the states these energies in meV per Mn, by the share of Mn–Mn pairs that are opposed: this order (all at 3.87 Å and none at 5.61 Å), −194; 3/4 at 3.87 Å and half at 5.61 Å, −159; half at 3.87 Å and none at 5.61 Å, −111; half at 3.87 Å and all at 5.61 Å, −110; parallel, 0. With each relaxed and with the full k-points, this state lies 212 meV per Mn below parallel spins. The list leaves out further states, from −78 up. In the list, the state at 0 is a metal.", "Band gap (r²SCAN+rVV10): 1.08 eV, indirect, from Γ to the zone-boundary point k = (0, 0, 1). The least direct gap is 1.36 eV, at a point near k = (0.17, 0.03, 1). Here k is in the reciprocal axes of the conventional cell."]}, "run_times": {"this_calculation": ["The learned potential PET-OMat, first guess at the structure, which DFT may not use (8 atoms): 13 s on 4 vCPUs (AMD EPYC).", "r²SCAN+rVV10 single point, 5 runs (8 atoms, spin-polarised): from 11 s (200 k-points, light settings) to 20 s (256 k-points, light settings) on 4 vCPUs, summing to 75 s.", "r²SCAN+rVV10 single point, 5 runs (spin-polarised): from 7 s (8 atoms, 600 k-points) to 35 s (16 atoms, 128 k-points, light settings) on 16 vCPUs, summing to 87 s.", "r²SCAN+rVV10 relaxation, 2 runs (8 atoms, spin-polarised): 7 s (75 k-points, 5 steps) and 14 s (245 k-points, 6 steps) on 16 vCPUs.", "r²SCAN+rVV10 single point with band energies, 4 runs (8 atoms, 245 k-points, spin-polarised): from 6 s to 12 s (both of those: bands at 17 k-points) on 16 vCPUs, summing to 36 s.", "Together these used 44 vCPU-minutes."]}}